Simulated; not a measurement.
{"formula": "Zr6Rh7Al16", "space_group": "Fm-3m", "property": "surface energy and work function", "of": {"face": "(1 0 0)", "terminations": ["4 Al, with Zr at 0.31 Å beneath it as cut", "4 Al, with Zr4Rh3 at 1.47 Å beneath it as cut"]}, "method": {"name": "r²SCAN on a slab", "program": "dft", "known_error": "In our r²SCAN tests on four faces of Fe and Ni, work functions were 0.25 to 1.0 eV too low, and Fe's mean surface energy matched measurement; other magnets' are untested."}, "notes": ["The slab was started in the crystal's magnetic order, and no other was tried at the face.", "The surface stress is rough: in our test on one face of a metal, it went from 0.8 to 1.9 N/m with the mesh and the thickness.", "The cut breaks 15.9 Al–Al (2.76 Å), 15.9 Rh–Al (2.51 to 2.70 Å), 15.9 Zr–Al (2.87 to 3.13 Å), 5.3 Zr–Rh (3.16 Å) and 5.3 Zr–Zr (3.29 Å) bonds per nm², for the two new faces together.", "The slab's two sides differ, so its energy and stress are their means, and any pair of numbers is in the order of the terminations.", "The slab is bare and stoichiometric. A learned potential (PET-OMat) chose its cut and starting positions, from which r²SCAN relaxed it, with its middle held. A reconstruction may have been missed, and no other thickness was tried."], "caution": "The crystal's structure or ground state is in some doubt; see the notes after the results.", "structure": {"cell": {"a": 12.273}, "sites": [["Zr", "24e", 0.3102, 0, 0], ["Rh", "4a", 0, 0, 0], ["Rh", "24d", 0, 0.25, 0.25], ["Al", "32f", 0.1195, 0.1195, 0.1195], ["Al", "32f", 0.3355, 0.3355, 0.3355]], "relaxed_in": "r²SCAN", "starting_structure": "a calculated one from the Materials Project", "slab": {"atoms": 58, "thickness_A": 12.3, "surface_cell": {"a": 8.68, "b": 8.68, "gamma": 90.0}}}, "values": {"mean_surface_energy_J_per_m2": 2.03, "work_function_eV": [4.26, 4.05], "mean_tensile_surface_stress_averaged_over_directions_N_per_m": 1.0, "outer_atoms_move_out_from_slab_middle_A": [{"Al": -0.06}, {"Al": -0.28}]}, "ground_state": {"method": "r²SCAN", "program": "dft", "energy_above_hull_meV_per_atom": 0, "magnetic_order": "ferromagnetic", "kind_of_order_is_decided_in_this_method": false}, "notes_on_the_results": {"notes": ["The remaining notes are on the crystal's structure and ground state.", "The magnetic order is undecided, since a rougher run with opposed spins, which are slight within the atomic spheres, ended near or below parallel spins and wasn't followed up. DFT often gives a metal weak moments that the real one lacks, so this one's may not be real."]}, "run_times": {"this_property": ["The learned potential PET-OMat, first guess at the structure, which DFT may not use (29 atoms): 7 s on 4 vCPUs (AMD EPYC).", "The learned potential PET-OMat, screening and relaxations of candidate slabs, 4 runs: from 73 s (at most 96 atoms, 1 face) to 2.4 min (at most 169 atoms, 3 faces) on 16 vCPUs, summing to 6.7 min.", "r²SCAN relaxation in a fixed cell, 4 runs (spin-polarised, cell with vacuum): from 2.0 min (58 atoms, 25 k-points, 5 steps) to 9.7 min (87 atoms, 15 k-points, 6 steps) on 16 vCPUs (AMD EPYC), summing to 21 min.", "r²SCAN single point, 7 runs (spin-polarised): from 1.8 min (29 atoms, 490 k-points) to 13 min (87 atoms, 35 k-points, cell with vacuum) on 16 vCPUs (AMD EPYC), summing to 30 min.", "Together these used 15 vCPU-hours.", "These runs were for 4 cuts of its faces together."]}}